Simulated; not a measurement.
{"formula": "K2ZnSn2Se6", "space_group": "P4/ncc", "property": "the band gap as a Kohn–Sham gap plus an explicit derivative discontinuity", "method": {"name": "the GLLB-SC potential, starting from the crystal as relaxed in r²SCAN+rVV10", "program": "GPAW 26.7.0", "run_in": "GLLB-SC", "in_general": "Kuisma and colleagues' potential (2010) models exact exchange, and jumps when an electron is added. It runs self-consistently on the ground state's structure, in any antiferromagnetic order, without spin–orbit coupling. Against measured gaps (Tran and Blaha's list, 2017), at measured cells, ours err by 0.35 eV without bias for 29 common s–p semiconductors. They average 0.8 eV too high for 19 wide-gap insulators, and 0.9 too low for four copper(I) compounds. GPAW gives the levels and the discontinuity, and our own scripts find the band edges. Any check in JDFTx uses pseudopotentials from an atomic solver of our own, since it can't read GPAW's files."}, "values": {"band_gap_in_GLLB-SC_in_eV": 2.84, "excess_of_the_least_direct_gap_over_the_band_gap_in_GLLB-SC_in_eV": 0.05}, "structure": {"origin_choice": 2, "cell": {"a": 8.144, "c": 19.582}, "sites": [["K", "4c", 0.25, 0.25, 0.0242], ["K", "4c", 0.25, 0.25, 0.324], ["Zn", "4b", 0.75, 0.25, 0], ["Sn", "8e", 0.75, 0.25, 0.1613], ["Se", "8f", 0.0838, 0.9162, 0.25], ["Se", "16g", 0.0701, 0.5924, 0.0806]], "relaxed_in": "r²SCAN+rVV10", "starting_structure": "a measured one from the Crystallography Open Database"}, "notes_on_the_results": {"notes": ["Band gap in GLLB-SC, by GPAW, on the structure that r²SCAN+rVV10 gave: 2.84 eV, indirect, from a point near k = (0.22, 0.22, 0) to Γ. At their nearest, the two edges' k-points lie 0.24 Å⁻¹ apart. The least direct gap is 2.89 eV, at Γ. Here k is in the reciprocal axes of the conventional cell.", "The Kohn–Sham levels lie 1.99 eV apart, and the derivative discontinuity raises the empty ones by 0.86 eV.", "Band gap in r²SCAN+rVV10 itself, by our DFT code in the ground state: 1.88 eV, indirect, from a point near k = (0.23, 0.23, 0) to Γ."]}, "run_times": {"this_calculation": ["GPAW, GLLB-SC ground state and band-edge search (44 atoms, 8 k-points): 3.8 h on 16 vCPUs (AMD EPYC)."]}}